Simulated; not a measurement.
{"material": "amorphous B₆₈C₃₂ at 1.972 g/cm³", "family": "covalent amorphous films", "design": {"base": "B", "second": "C", "second_percent": 32, "third": null, "third_percent": 0, "fourth": null, "fourth_percent": 0, "packing": 72}, "nominal_atomic_percent": {"B": 68.0, "C": 32.0}, "method": "One cell of this glass, which learned potentials quenched from the melt and DFT then relaxed. One cell's values scatter about the glass's. Springs hindered gas molecules from forming while it was hot, and where there is Si they also hinder any O from bonding to C or H. The density is an input. So fast a quench leaves far more dangling bonds than a real film has, and the composition may really crystallise or unmix. VASP then calculated the cells in r²SCAN+rVV10 at one k-point, without spin. A cell counts as relaxed if no force is over 0.15 eV/Å. A learned potential proposes how the ions follow a strain or a field, and directions in which it slides are pinned. That can leave one cell's modulus a fifth too high. The moduli are Voigt's averages, an upper bound. Neighbours are counted within 0.4 Å of the sum of their covalent radii but not across four-membered rings, and their means are over the atoms other than hydrogen. The mean bond length averages each kind of bond's median, and leaves out bonds to hydrogen. The formation energy is from the elements' crystals and molecules, whose runs had their own cutoff and k-meshes, with no correction. The electrons' responses are plain r²SCAN's. The spectrum is of independent electrons on a finer mesh, with the empty bands raised by HSE06's shift. The index is at 633 nm, from ε∞ in a finite field, with that spectrum's dispersion. A defect's absorption can pull a cell's index below √ε∞.", "check_against_measurements": {"summary": "Against measurements on deposited films, at their measured densities, this method's mean error, and its root-mean-square error in a change, were: Young's modulus 15% high and 31% (9 cases, and 4 with no value); index 31% high and 76% (10 cases, and 7 with no value); dielectric constant κ 4% low and 23% (13 cases, and 1 with no value). Over amorphous materials of all sorts, they were 1% high and 2% for 50 bond lengths, and 1% high and 13% for 53 coordination numbers. The index did no better than predicting no change. No formation energy or thermal conductivity was compared.", "properties": {"Young's modulus": {"bar": "missed, with an error in a change of 31%, against a bar of 22% and 143% for predicting no change", "least_change_taken_as_resolved": "37%"}, "dielectric constant κ": {"bar": "missed, with an error in a change of 23%, against a bar of 15% and 40% for predicting no change", "least_change_taken_as_resolved": "27%"}, "mean bond length": {"bar": "missed, with an error in a change of 2.7% among films, against a bar of 2% and 22% for predicting no change", "least_change_taken_as_resolved": "4%"}, "mean coordination number": {"bar": "missed, with an error in a change of 13% (15% among films), against a bar of 10% and 69% for predicting no change", "least_change_taken_as_resolved": "17%"}}, "failed": {"refractive index": "an error in a change of 76%, against a bar of 3.5% and 18% for predicting no change"}}, "atoms_in_the_cell": {"B": 68, "C": 32}, "density_g_per_cm3": 1.972, "youngs_modulus_gpa": 207.952, "mean_coordination": 4.26, "mean_bond_length_angstrom": 1.705, "formation_energy_ev_per_atom": 0.397, "pressure_gpa": -9.263, "bulk_modulus_gpa": 128.382, "shear_modulus_gpa": 84.531, "hse06_gap_between_levels_at_gamma_ev": 0.581, "failures": ["It gave no response to a field. The electrons didn't reach self-consistency."], "structure_from_the_learned_potential": {"cubic_cell_side_angstrom": 9.805, "positions_angstrom": {"B": [[3.309, 3.943, 8.988], [3.211, 2.991, 0.717], [1.374, 5.77, 0.276], [5.494, 2.377, 4.463], [9.281, 3.016, 3.616], [6.521, 3.513, 3.495], [4.925, 4.466, 2.913], [3.303, 5.3, 6.134], [7.139, 1.701, 8.919], [4.233, 9.542, 1.337], [2.864, 9.645, 8.82], [6.601, 0.08, 7.954], [5.323, 1.572, 8.709], [4.705, 3.119, 8.11], [3.7, 7.003, 2.839], [4.146, 8.7, 2.899], [6.972, 7.366, 6.389], [8.392, 1.273, 0.471], [2.862, 2.638, 8.022], [4.395, 1.555, 7.011], [6.37, 0.558, 2.264], [2.535, 1.338, 9.627], [6.42, 5.792, 8.356], [2.479, 1.384, 2.562], [4.484, 8.721, 9.454], [0.71, 7.149, 3.501], [9.494, 3.487, 8.953], [4.487, 0.078, 8.071], [0.766, 4.981, 2.972], [7.88, 3.124, 0.023], [2.926, 8.0, 9.361], [8.354, 0.449, 8.681], [4.429, 3.123, 1.867], [4.198, 0.699, 9.718], [1.897, 4.569, 7.978], [4.866, 5.196, 5.755], [7.663, 8.541, 1.188], [5.621, 5.853, 4.179], [5.725, 1.537, 5.879], [7.01, 6.206, 5.109], [1.821, 2.365, 5.228], [1.741, 8.584, 2.528], [7.939, 3.329, 7.998], [9.609, 7.571, 6.373], [2.926, 0.164, 7.07], [0.753, 2.729, 1.479], [8.427, 8.602, 8.051], [8.026, 1.621, 7.374], [4.839, 4.844, 8.879], [3.333, 5.724, 8.479], [8.444, 5.265, 4.269], [0.012, 1.374, 8.141], [6.659, 4.128, 0.713], [5.055, 3.953, 4.596], [3.93, 2.999, 3.537], [5.687, 2.057, 2.763], [9.585, 6.103, 8.324], [4.761, 6.044, 7.386], [0.128, 2.469, 5.844], [7.971, 9.712, 5.715], [5.728, 6.505, 1.375], [5.603, 4.405, 7.225], [7.958, 5.505, 6.421], [0.644, 5.491, 5.754], [9.773, 7.314, 1.662], [1.757, 1.165, 8.092], [8.856, 9.625, 2.944], [2.583, 1.765, 6.596]], "C": [[0.211, 5.785, 4.227], [0.167, 8.484, 2.755], [6.279, 7.956, 1.572], [7.88, 0.258, 1.714], [1.089, 6.115, 1.826], [6.025, 5.447, 0.105], [9.345, 2.566, 0.471], [8.885, 7.39, 9.006], [4.909, 6.023, 2.74], [9.284, 2.655, 7.302], [5.569, 8.602, 8.278], [2.97, 9.655, 2.524], [0.622, 4.869, 8.966], [8.695, 0.53, 4.417], [2.055, 1.97, 1.142], [2.161, 7.047, 2.61], [1.936, 4.951, 6.46], [7.152, 4.571, 7.369], [8.042, 3.936, 3.68], [8.277, 8.373, 6.48], [8.753, 7.631, 0.551], [5.834, 7.286, 7.495], [0.888, 3.371, 2.947], [9.186, 1.795, 4.61], [2.201, 8.853, 6.323], [5.545, 9.01, 2.26], [6.929, 0.763, 6.497], [2.496, 6.627, 9.411], [2.183, 2.568, 3.705], [1.173, 8.206, 6.166], [9.39, 6.049, 6.761], [5.923, 3.548, 1.964]]}}, "structure_relaxed_by_dft": {"cubic_cell_side_angstrom": 9.805, "positions_angstrom": {"B": [[3.304, 3.898, 9.02], [3.204, 3.124, 0.752], [1.389, 5.758, 0.308], [5.545, 2.364, 4.442], [9.316, 2.986, 3.537], [6.586, 3.513, 3.471], [4.975, 4.506, 2.918], [3.435, 5.427, 6.166], [7.141, 1.638, 8.987], [4.149, 9.665, 1.432], [2.831, 9.634, 8.759], [6.501, 0.132, 7.976], [5.297, 1.554, 8.713], [4.672, 3.069, 8.109], [3.733, 7.017, 2.882], [4.098, 8.7, 2.89], [7.017, 7.335, 6.476], [8.337, 1.255, 0.538], [2.759, 2.698, 7.98], [4.374, 1.546, 6.945], [6.351, 0.573, 2.258], [2.477, 1.323, 9.603], [6.421, 5.797, 8.353], [2.476, 1.422, 2.552], [4.416, 8.721, 9.338], [0.83, 7.1, 3.587], [9.405, 3.588, 9.197], [4.494, 0.114, 8.073], [0.823, 4.985, 3.019], [7.8, 3.091, 9.781], [2.896, 7.965, 9.261], [8.399, 0.437, 8.708], [4.423, 3.156, 1.911], [4.123, 0.617, 9.716], [1.842, 4.394, 8.046], [4.965, 5.22, 5.71], [7.66, 8.538, 1.188], [5.66, 5.872, 4.15], [5.725, 1.527, 5.857], [7.031, 6.162, 5.139], [1.762, 2.325, 5.174], [1.743, 8.572, 2.603], [8.034, 3.4, 7.987], [9.618, 7.565, 6.363], [2.932, 0.22, 7.012], [0.751, 2.743, 1.495], [8.441, 8.583, 8.106], [7.996, 1.57, 7.389], [4.796, 4.822, 8.744], [3.174, 5.696, 8.216], [8.503, 5.213, 4.353], [9.778, 1.376, 7.99], [6.596, 4.096, 0.678], [5.085, 3.945, 4.576], [3.903, 3.023, 3.534], [5.704, 2.056, 2.752], [9.637, 6.13, 8.381], [4.802, 6.041, 7.308], [0.029, 2.461, 5.734], [7.996, 9.68, 5.745], [5.66, 6.499, 1.28], [5.643, 4.415, 7.163], [8.016, 5.507, 6.407], [0.755, 5.605, 5.895], [9.774, 7.272, 1.719], [1.72, 1.198, 8.053], [8.855, 9.582, 3.003], [2.537, 1.813, 6.572]], "C": [[0.326, 5.749, 4.341], [0.165, 8.435, 2.793], [6.197, 7.967, 1.476], [7.875, 0.207, 1.775], [1.121, 6.094, 1.857], [5.936, 5.43, 0.05], [9.346, 2.497, 0.543], [8.971, 7.416, 9.052], [4.936, 6.045, 2.705], [9.206, 2.615, 7.146], [5.588, 8.578, 8.313], [2.944, 9.688, 2.568], [0.603, 4.835, 9.041], [8.652, 0.469, 4.45], [2.083, 2.02, 1.127], [2.189, 7.032, 2.674], [2.111, 5.148, 6.682], [7.187, 4.611, 7.397], [8.089, 3.939, 3.663], [8.287, 8.348, 6.518], [8.754, 7.621, 0.606], [5.857, 7.271, 7.513], [0.931, 3.406, 2.946], [9.137, 1.757, 4.455], [2.21, 8.871, 6.298], [5.498, 9.037, 2.146], [6.92, 0.736, 6.514], [2.451, 6.613, 9.308], [2.204, 2.573, 3.701], [1.17, 8.228, 6.134], [9.431, 6.044, 6.827], [5.936, 3.556, 1.974]]}}, "run_times": ["melt and quenches on learned NEPs in LAMMPS, and an anneal on PET-MAD-S 1.6, 6 runs (100 atoms): 4,800 to 5,714 s each on 4 vCPUs (AMD EPYC).", "r²SCAN+rVV10 relaxation in VASP, 6 runs (100 atoms): 348 to 1,234 s each on 16 vCPUs (AMD EPYC, Intel Xeon).", "r²SCAN response to a field in VASP, with no result, 2 runs: 40 to 2,591 s each on 16 vCPUs (AMD EPYC, Intel Xeon).", "r²SCAN+rVV10 elastic constants in VASP, 5 runs (100 atoms): 607 to 1,319 s each on 16 vCPUs (AMD EPYC, Intel Xeon).", "HSE06 levels in VASP, 4 runs (100 atoms): 48 to 75 s each on 16 vCPUs (AMD EPYC, Intel Xeon).", "r²SCAN optical spectrum in VASP, 4 runs (100 atoms): 178 to 527 s each on 16 vCPUs (AMD EPYC, Intel Xeon).", "r²SCAN response to a field in VASP, 2 runs (100 atoms): 944 to 1,888 s each on 16 vCPUs (AMD EPYC).", "a step, with no result, 2 runs: 346 to 5,415 s each on 16 vCPUs (AMD EPYC).", "r²SCAN+rVV10 elastic constants in VASP, with no result: 329 s on 16 vCPUs (AMD EPYC)."]}